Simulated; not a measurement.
{"formula": "RbCoMoCl6", "space_group": "C2", "property": "relaxed structure and formation energy", "method": {"name": "r²SCAN+U+rVV10 (U = 2.3 eV on Co and 2.7 eV on Mo)", "program": "dft", "known_error": "On oxides and halides with a U in our tests, it missed measured formation enthalpies by 0.03 eV per atom and volumes by 2% on average. Its competing phases and elements may have used any of our builds. Put on one zero, their energies agreed within 0.13 meV per atom in nine of ten, but about one magnetic run in fifty ended in another state."}, "notes": ["A learned potential took the relaxation's first steps, and DFT finished it. No distortion of lower symmetry was looked for, except any that an order of spins or orbitals brings, so the crystal may be unstable against one.", "The hull is built from a list of measured and predicted phases of these elements, in the same method. Most of those were relaxed by a learned potential and then loosely by DFT, which in a few left the potential's cell as it was.", "The energies of the metals with a U, and of O₂, F₂ and Cl₂, each have a shift that is fitted to measured formation enthalpies.", "A label such as Cl1 counts that element's sites, in the structure's order.", "The crystal's structure is within 0.1 Å of space group P312.", "The formation energy is relative to bcc Rb, Co's fitted energy, Mo's fitted energy and Cl₂'s fitted energy.", "Our list of phases has no other structure of this formula, so none was compared.", "r²SCAN+U+rVV10 can choose the wrong magnetic order, or give one to a crystal that really has none.", "With a U, an order of the d orbitals can distort a crystal far more than it really does."], "caution": "Some of these results are doubtful; see the notes after them.", "values": {"formation_energy_eV_per_atom": -1.441, "energy_above_hull_meV_per_atom": 24, "band_gap_eV": 2.89, "gap_is_direct": true, "least_direct_gap_eV": 2.89, "density_g_per_cm3": 2.95, "volume_Å3_per_atom": 28.33, "magnetic_order": "ferrimagnetic", "kind_of_order_is_decided_in_this_method": true, "net_moment_μB_per_formula_unit": 0.0, "dimensions_of_bonding": 3, "is_polar": false, "nearest_neighbours_Å": {"Co–Cl": 2.45, "Mo–Cl": 2.47, "Rb–Cl": 3.23}, "neighbours": {"Rb": "6 Cl at 3.23 Å [RbCl₆ octahedron, angles 76 to 104°]", "Co": "6 Cl (4 at 2.45 and 2 at 2.46 Å) [CoCl₆ octahedron, angles 84 to 95°]", "Mo": "6 Cl at 2.47 Å [MoCl₆ octahedron, angles 83 to 95°]", "Cl1": "1 Co at 2.45 Å, 1 Mo at 2.47 Å (Co–Cl–Mo 96°) and 1 Rb at 3.23 Å", "Cl2": "1 Co at 2.45 Å, 1 Mo at 2.47 Å (Co–Cl–Mo 96°) and 1 Rb at 3.23 Å", "Cl3": "1 Co at 2.46 Å, 1 Mo at 2.47 Å (Co–Cl–Mo 96°) and 1 Rb at 3.23 Å"}, "shortest_distances_of_other_pairs_Å": {"Co–Mo": 3.65}, "lowest_mixture_of_other_formulas": [{"formula": "Rb3Mo2Cl9", "space_group": "P6_3/mmc", "share_of_atoms": 0.518, "formation_energy_eV_per_atom": -1.771, "structure_is_from": "the Materials Project"}, {"formula": "CoCl2", "space_group": "R-3m", "share_of_atoms": 0.333, "formation_energy_eV_per_atom": -1.06, "structure_is_from": "the Materials Project"}, {"formula": "MoCl3", "space_group": "C2/m", "share_of_atoms": 0.148, "formation_energy_eV_per_atom": -1.308, "structure_is_from": "the Materials Project"}], "energy_above_that_mixture_meV_per_atom": 24}, "structure": {"cell": {"a": 6.314, "b": 11.01, "c": 7.334, "beta": 90.04}, "sites": [["Rb", "2a", 0, 0, 0], ["Co", "2b", 0, 0.667, 0.5], ["Mo", "2b", 0, 0.3339, 0.5], ["Cl", "4c", 0.1334, 0.5015, 0.6922], ["Cl", "4c", 0.1778, 0.819, 0.6897], ["Cl", "4c", 0.1817, 0.1809, 0.691]], "relaxed_in": "r²SCAN+U+rVV10 (U = 2.3 eV on Co and 2.7 eV on Mo)", "before_relaxation": {"source": "a calculated one from the Alexandria database", "space_group": "P312", "cell": {"a": 6.416, "c": 7.444}, "sites": [["Rb", "1a", 0, 0, 0], ["Co", "1d", "1/3", "2/3", 0.5], ["Mo", "1f", "2/3", "1/3", 0.5], ["Cl", "6l", 0.3709, 0.0007, 0.6873]]}}, "notes_on_the_results": {"notes": ["The crystal's relaxation began in space group P312 with 9 atoms in the primitive cell, and didn't keep that symmetry.", "Through its 6 Cl, Co shares edges with 3 Mo. Through its 6 Cl, Mo shares edges with 3 Co. That count leaves out Rb.", "Occupations of the d shells' natural orbitals, out of 1 for each spin, with U = 2.3 eV on Co and 2.7 eV on Mo: Co, majority 1.00 × 5 and minority 0.99 × 2, 0.13 × 2, 0.03; Mo, majority 0.99 × 2, 0.98, 0.35 × 2 and minority 0.28 × 2, 0.10, 0.09 × 2.", "The electrons with a U may settle in several states, and this is the lowest that a search found in this cell. The orbitals with a U have less symmetry than the starting structure, and the atoms were free to follow.", "The band gap is direct, at the zone-boundary point k = (0, 1, 0). Both edges of the gap belong to the spin of the negative moments. The conduction bands are as low at a point near k = (0.66, 0, 0.29), to within 0.01 eV. Here k is in the reciprocal axes of the conventional cell.", "The gap in r²SCAN+U+rVV10 may be too narrow, but a U on Mo or W can also open a gap in a crystal that is really a metal."]}, "run_times": {"relaxation_and_ground_state": ["The learned potential PET-OMat, first guess at the structure, which DFT may not use (9 atoms): 7 s on 4 vCPUs (AMD EPYC).", "r²SCAN+U+rVV10 single point, 3 runs (9 atoms, 48 k-points, spin-polarised): 55 s to 1.9 min each on 4 vCPUs (Intel Xeon), summing to 4.2 min.", "r²SCAN+U+rVV10 search for the lowest filling of the orbitals, 3 runs (9 atoms, 12 k-points, spin-polarised, light settings): 31 s to 4.7 min each on 4 vCPUs (Intel Xeon), summing to 7.7 min.", "r²SCAN+U+rVV10 single point, 20 runs: from 9 s (9 atoms, 24 k-points, light settings) to 52 s (9 atoms, 48 k-points, spin-polarised) on 4 vCPUs (Intel Xeon), summing to 8.9 min.", "r²SCAN+U+rVV10 single point, 4 runs (18 atoms, 12 k-points, spin-polarised, light settings): 7 to 15 s each on 16 vCPUs (Intel Xeon), summing to 42 s.", "r²SCAN+U+rVV10 relaxation, 7 runs (spin-polarised): from 22 s (9 atoms, 160 k-points, 4 steps) to 51 s (18 atoms, 80 k-points, 4 steps) on 16 vCPUs (Intel Xeon), summing to 4.0 min.", "r²SCAN+U+rVV10 single point with band energies, 2 runs (9 atoms, 160 k-points, spin-polarised): 18 s (bands at 15 k-points) and 39 s (bands at 89 k-points) on 16 vCPUs (Intel Xeon).", "Together these used 2.9 vCPU-hours."]}}